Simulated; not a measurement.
{"formula": "CaRh6P4", "space_group": "P-6m2", "property": "relaxed structure and formation energy", "method": {"name": "r²SCAN", "program": "dft", "known_error": "On compounds other than oxides and halides in our tests, it missed measured formation enthalpies by 0.06 eV per atom and volumes by 1.6% on average. Its competing phases and elements may have used any of our builds. Put on one zero, their energies agreed within 0.13 meV per atom in nine of ten, but about one magnetic run in fifty ended in another state."}, "notes": ["A learned potential took the relaxation's first steps, and DFT finished it. No distortion of lower symmetry was looked for, except any that an order of spins or orbitals brings, so the crystal may be unstable against one.", "The hull is built from a list of measured and predicted phases of these elements, in the same method. Most of those were relaxed by a learned potential and then loosely by DFT, which in a few left the potential's cell as it was.", "In our tests the cohesive energies of 22 transition metals missed by 0.4 eV per atom on average, and a compound carries its elements' errors in proportion.", "The states at the Fermi level are averaged over about 0.1 eV.", "A label such as Rh1 counts that element's sites, in the structure's order.", "The formation energy is relative to fcc Ca, fcc Rh and black P (measured enthalpies usually start from red P or else from white P, which lies higher).", "Our list of phases has no other structure of this formula, so none was compared."], "values": {"formation_energy_eV_per_atom": -0.919, "energy_above_hull_meV_per_atom": 41, "cohesive_energy_eV_per_atom": 5.31, "band_gap_eV": 0.0, "states_at_fermi_level_per_eV_per_atom": 0.47, "unenhanced_sommerfeld_coefficient_mJ_per_K2_per_mol_of_atoms": 1.12, "density_g_per_cm3": 8.37, "volume_Å3_per_atom": 14.09, "magnetic_order": "none", "dimensions_of_bonding": 3, "is_polar": false, "nearest_neighbours_Å": {"Rh–P": 2.34, "Ca–P": 2.93}, "neighbours": {"Ca": "6 P at 2.93 Å and 6 Rh at 3.02 Å [CaP₆ trigonal prism]", "Rh1": "5 P (1 at 2.42 and 4 at 2.49 Å) and 6 Rh (2 at 2.79 and 4 at 2.82 Å)", "Rh2": "4 P (2 at 2.34 and 2 at 2.45 Å), 6 Rh at 2.82 Å and 2 Ca at 3.02 Å [RhP₄ tetrahedron, angles 97 to 115°]", "P1": "9 Rh (3 at 2.42 and 6 at 2.45 Å)", "P2": "6 Rh (2 at 2.34 and 4 at 2.49 Å) and 2 Ca at 2.93 Å"}, "shortest_distances_of_other_pairs_Å": {"Ca–Ca": 3.67}, "lowest_mixture_of_other_formulas": [{"formula": "Rh2P", "space_group": "Fm-3m", "share_of_atoms": 0.545, "formation_energy_eV_per_atom": -0.844, "structure_is_from": "the Materials Project"}, {"formula": "CaRh2P2", "space_group": "P3_221", "share_of_atoms": 0.455, "formation_energy_eV_per_atom": -1.1, "structure_is_by_analogy": true}], "energy_above_that_mixture_meV_per_atom": 41}, "structure": {"cell": {"a": 6.984, "c": 3.669}, "sites": [["Ca", "1a", 0, 0, 0], ["Rh", "3j", 0.5337, 0.4663, 0], ["Rh", "3k", 0.1987, 0.8013, 0.5], ["P", "1c", "1/3", "2/3", 0], ["P", "3k", 0.8116, 0.1884, 0.5]], "relaxed_in": "r²SCAN", "before_relaxation": {"source": "a calculated one from the Open Quantum Materials Database", "space_group": "P-6m2", "cell": {"a": 7.048, "c": 3.687}, "sites": [["Ca", "1a", 0, 0, 0], ["Rh", "3j", 0.5342, 0.4658, 0], ["Rh", "3k", 0.1984, 0.8016, 0.5], ["P", "1c", "1/3", "2/3", 0], ["P", "3k", 0.8111, 0.1889, 0.5]]}}, "notes_on_the_results": {"notes": ["Through its 6 P, Ca shares faces with 2 Ca, edges with 12 Rh, and corners with 12 Rh. Through its 5 P, Rh1 shares edges with 2 Ca and 8 Rh, and corners with 4 Ca and 12 Rh (Rh–P–Rh 120 to 135°). Through its 4 P, Rh2 shares edges with 2 Ca and 6 Rh, and corners with 14 Rh (Rh–P–Rh 97 to 141°).", "The relaxed crystal is itself among the listed phases, one built by analogy.", "No lower state came from starting with parallel or opposed spins."]}, "run_times": {"relaxation_and_ground_state": ["The learned potential PET-MAD, first guess at the structure, which DFT may not use (11 atoms): 12 s on 4 vCPUs (AMD EPYC).", "r²SCAN single point, 9 runs (11 atoms): from 11 s (250 k-points, light settings) to 31 s (250 k-points, spin-polarised, light settings) on 4 vCPUs (AMD EPYC), summing to 3.1 min.", "r²SCAN single point, 4 runs (spin-polarised, light settings): from 10 s (22 atoms, 5×5×5 k-mesh) to 23 s (22 atoms, 180 k-points) on 16 vCPUs (AMD EPYC), summing to 67 s.", "r²SCAN relaxation (11 atoms, 270 k-points, 4 steps): 25 s on 4 vCPUs (AMD EPYC).", "r²SCAN single point with band energies (11 atoms, 396 k-points, bands at 148 k-points): 17 s on 16 vCPUs (AMD EPYC).", "Together these used 37 vCPU-minutes."]}}